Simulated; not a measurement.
{"formula": "HfZr2Ni2Pd2As4", "space_group": "Pm", "property": "Bader charges", "method": {"name": "r²SCAN, with Bader's analysis of the density", "program": "our DFT code", "known_error": "In our tests on over 100 crystals, our DFT code's and VASP's mean charges of an element differed by 0.01 e in the median, and by about 0.3 e at most, in perchlorates, where our DFT code's match a calculation with all the electrons."}, "notes": ["Sites are numbered by element in the order of the structure's list, and are given only where an element's atoms differ by 0.05 e or more.", "A Bader charge is not an oxidation state: in a salt it's usually smaller, and in an alloy it also counts how the atoms share the space.", "Our own script averages the atoms' charges, and gives any maximum of the density on a bond between two like atoms of a non-metal or metalloid to those atoms.", "Electrons between the atoms, as in an electride, count as an atom's unless the density has a maximum there.", "The values leave out spin–orbit coupling."], "structure": {"cell": {"a": 6.591, "b": 3.864, "c": 7.39, "beta": 91.17}, "sites": [["Hf", "1a", 0, 0, 0], ["Zr", "1a", 0.4879, 0, 0.8677], ["Zr", "1b", 0.9325, 0.5, 0.3865], ["Ni", "1a", 0.0836, 0, 0.6391], ["Ni", "1b", 0.8426, 0.5, 0.7511], ["Pd", "1a", 0.6057, 0, 0.2584], ["Pd", "1b", 0.304, 0.5, 0.1298], ["As", "1a", 0.2156, 0, 0.336], ["As", "1a", 0.7143, 0, 0.583], ["As", "1b", 0.2087, 0.5, 0.7846], ["As", "1b", 0.7158, 0.5, 0.0533]], "relaxed_in": "r²SCAN", "starting_structure": "a calculated one from the Open Quantum Materials Database"}, "values": {"mean_charges_e": {"Hf": 1.69, "Zr": 1.67, "Ni": -0.22, "Pd": -0.48, "As": -0.91}, "charges_of_unlike_sites_e": {"Zr1": 1.64, "Zr2": 1.7, "Pd1": -0.39, "Pd2": -0.57, "As1": -0.81, "As2": -0.77, "As3": -0.91, "As4": -1.14}, "mean_basin_volumes_Å3": {"Hf": 13.6, "Zr": 13.9, "Ni": 12.8, "Pd": 18.6, "As": 21.0}}, "ground_state": {"method": "r²SCAN", "program": "our DFT code", "energy_above_hull_meV_per_atom": 13, "magnetic_order": "none"}, "run_times": {"this_property": ["Our DFT code, r²SCAN single point with Bader charges (11 atoms, 480 k-points): 37 s on 16 vCPUs (AMD EPYC)."]}}